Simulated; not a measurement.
{"formula": "Tl3Bi3PuS8", "space_group": "R-3m", "property": "altermagnetism and spin splitting", "method": {"name": "r²SCAN+rVV10", "program": "dft", "known_error": "Its classing of a given order agreed with a second analysis for all 137 antiferromagnets in our tests, so it is as sure as the calculated order and structure."}, "notes": ["These values belong to the calculated collinear order, which may well not be the real one, and another order would have others.", "The values leave out spin–orbit coupling.", "The remaining notes are on the crystal's structure and ground state.", "A partly filled 5f shell has several states in r²SCAN, and a calculation can end in one that is up to 0.1 eV per atom above the lowest, with another gap and another ranking of the magnetic orders.", "The moments on plutonium are the spins alone, without the orbital moment, which opposes the spin and is usually as large or larger. The real moments on plutonium, and their order, may be quite different, or they may vanish. With five 5f electrons plutonium's real moment is about 1 μB at most, and with six it is zero, so a larger spin here doesn't mean a larger real moment.", "r²SCAN puts the filled 5f levels of plutonium too high and the empty ones too low, so the real gap may be much wider than r²SCAN's.", "r²SCAN+rVV10 can choose the wrong magnetic order, or give one to a crystal that really has none."], "caution": "The crystal's structure or ground state is in some doubt; see the notes after the results.", "structure": {"cell": {"a": 8.096, "c": 22.296}, "sites": [["Tl", "9d", 0.5, 0, 0.5], ["Bi", "9e", 0.5, 0, 0], ["Pu", "3a", 0, 0, 0], ["S", "6c", 0, 0, 0.2624], ["S", "18h", 0.1599, 0.8401, 0.0682]], "relaxed_in": "r²SCAN+rVV10", "starting_structure": "a calculated one from the Alexandria database"}, "values": {"is_altermagnet": false, "largest_spin_moment_within_a_sphere_μB": 4.09}, "ground_state": {"method": "r²SCAN+rVV10", "program": "dft", "energy_above_hull_meV_per_atom": 27, "magnetic_order": "antiferromagnetic"}, "notes_on_the_results": {"notes": ["In the calculated order, spins are opposed in 2/3 of the Pu–Pu pairs at 8.10 Å and in 2/3 at 8.78 Å. The real crystal's pattern can be another.", "It isn't an altermagnet, since a translation takes one spin's atoms to the other's, which makes the two spins' bands the same at every k-point. None of the orders that were searched is one.", "The remaining notes are on the crystal's structure and ground state.", "The spins lie 8.1 Å or more apart and hardly couple, so they would be paramagnetic at all but the lowest temperatures.", "The ground state's band edges weren't searched for again with spin–orbit coupling, so its gap with that may be too wide."]}}